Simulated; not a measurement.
{"formula": "MgFeRu2C", "space_group": "P4/mmm", "property": "band gap", "method": {"name": "HSE06, without phonons or spin–orbit coupling", "program": "dft", "known_error": "In our tests HSE06 closed several narrow gaps, of up to 0.3 eV, and an optical one of 0.75 eV. A zero can also be false where the real crystal has a lower symmetry."}, "notes": ["The remaining notes are on the crystal's structure and ground state.", "r²SCAN puts the magnetic metals Cr, Fe and Co too low in energy beside many of their compounds, so one that has been made can seem unstable, most of all where that element is among its competing phases.", "r²SCAN can give a metal moments that are too large, or that the real one lacks, and can choose the wrong order."], "values": {"band_gap_eV": 0.0}, "structure": {"cell": {"a": 4.068, "c": 3.811}, "sites": [["Mg", "1a", 0, 0, 0], ["Fe", "1c", 0.5, 0.5, 0], ["Ru", "2e", 0, 0.5, 0.5], ["C", "1d", 0.5, 0.5, 0.5]], "relaxed_in": "r²SCAN", "starting_structure": "a calculated one from the Alexandria database"}, "ground_state": {"method": "r²SCAN", "program": "dft", "energy_above_hull_meV_per_atom": 61, "band_gap_eV": 0.0, "magnetic_order": "antiferromagnetic"}, "run_times": {"this_property": ["HSE06 single point with band energies (10 atoms, 175 k-points, bands at 13 k-points, spin-polarised): 32 s on 16 vCPUs (AMD EPYC).", "HSE06 single point (10 atoms, 175 k-points, spin-polarised): 38 s on 16 vCPUs (AMD EPYC).", "Together these used 19 vCPU-minutes."]}}